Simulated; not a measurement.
{"property": "migration barrier of a dopant or an impurity", "host": "YF3", "host_structure": "orthorhombic", "guest": "Pt", "defect": "interstitial Pt", "charge": 0, "unpaired_electrons": 0, "choice_of_charge": "A rough first look in r²SCAN tried the charges +2, +1 and 0. This one was taken as the lowest of those over part of the gap. It needn't be the stable one at a given Fermi level.", "definition": "The highest point of the lowest path that was found on which the guest can travel without end in at least one direction, counted from the defect's lowest form (a form is a relaxed local minimum), at a fixed charge and spin. As for diffusion in equilibrium, the path needn't pass through that form, though a guest that starts there has to get out of it first. The guest may take a host atom's site while that atom stays beside it (within 3.3 Å for the lowest form, unless the path has a lower one, and about 4.6 Å on the way, or 0.3 Å more in the larger cell). It leaves out the energy to form the defect, and any trapping at others.", "method": "Plane-wave PAW DFT in our DFT code, on the host's r²SCAN lattice, with the supercell fixed and all atoms free. Forms were relaxed from many starts and joined by climbing-image elastic bands, in r²SCAN at 420 eV, in 64 sites with one mean-value k-point. The search then went on from its low forms and hops in 256 sites with the Γ point. In all it took 128 relaxations and 82 bands in r²SCAN. r²SCAN's barrier is from single points on the deciding structures, at 520 eV with one mean-value k-point. HSE06's adds to each of those the change from r²SCAN to HSE06 in the 64-site cell, where both relaxed the forms and the bands. HSE06 had no search of its own. The barrier has no spin polarisation. Single points at 420 eV, with the searches' k-points, then tested the lowest form and the highest saddle against r²SCAN's triplet and, if that lay under 2.5 eV above, against a start with opposite spins. Warnings about magnetism can come from those. There is no zero-point, thermal, spin–orbit or added dispersion term.", "known_errors": "Against measured barriers of interstitials, r²SCAN missed 13 in covalent semiconductors, mostly silicon, by 0.11 eV on average (at worst 0.75 too low); 5 of H, Li and He in TiO₂, SnO₂ and In₂O₃ by 0.42 eV on average (at worst 1.15 too low); and 10 loosely measured ones, most in nitrides, by 0.43 eV on average (at worst 1.15 too low). HSE06 did about as well. None was of a halogen or in HfO₂, ZrO₂ or Al₂O₃, and a measured barrier can include trapping or be along a harder direction. The search can miss a lower form or path. A second one, with other random starts and twice the effort, moved 3 of 97 barriers by over 0.1 eV. VASP, on the same structures, came within 0.02 eV of 18 r²SCAN barriers of closed-shell defects in hosts with a gap, on average, and 0.11 at worst.", "migration_barrier_eV": {"r2SCAN": 1.06, "HSE06": 1.0}, "r2SCAN_barrier_is_for_travel": "along [0 1 0]", "directions": {"about": "These are r²SCAN's as relaxed, and those by extent count from form A. Directions and planes are in the conventional cell, and stand for their equivalents, which together may span more dimensions than one path does. All but the lowest had a lighter search, and so are upper bounds.", "r2SCAN_barriers_by_extent_of_travel_eV": {"along [0 1 0]": 1.06, "in all three dimensions": 1.32}}, "path": {"about": "Structures and energies here are r²SCAN's as relaxed, before the final single points, and energies count from form A. A letter stands for all of a form's copies by symmetry, and a hop may be taken either way. Up to five of the lowest forms are listed, with those on the path. Other atoms than those named may lie well off their sites.", "forms": {"A": {"r2SCAN_energy_eV": 0.0, "is": "Pt between the sites. Nearest to the guest are 2 F at 1.96 to 2.00 Å."}, "B": {"r2SCAN_energy_eV": 0.31, "is": "Pt between the sites. Nearest to the guest are 2 F at 1.94 to 2.02 Å."}, "C": {"r2SCAN_energy_eV": 0.36, "is": "Pt between the sites. Nearest to the guest are 2 F at 1.95 to 2.13 Å."}, "D": {"r2SCAN_energy_eV": 0.54, "is": "Pt 0.8 Å from a site of F, with a displaced F atom 2.0 Å from it. Nearest to the guest are 2 F at 1.96 to 2.01 Å."}, "E": {"r2SCAN_energy_eV": 0.56, "is": "Pt between the sites. Nearest to the guest are 2 F at 1.94 to 2.03 Å."}}, "hops": [{"hop": 1, "between": ["A", "A"], "largest_moves": "Pt by 1.6 Å", "r2SCAN_energies_along_it_eV": [0.0, 0.25, 1.06, 0.25, 0.0], "is_the_highest": true, "its_moments_or_occupations_change_on_the_way": true}, {"hop": 2, "between": ["C", "A"], "largest_moves": "Pt by 0.7 Å and F by 0.7 Å", "r2SCAN_energies_along_it_eV": [0.36, 0.46, 0.27, 0.05, 0.0]}, {"hop": 3, "between": ["C", "C"], "largest_moves": "Pt by 1.4 Å, F by 1.1 Å and F by 1.1 Å", "r2SCAN_energies_along_it_eV": [0.36, 0.51, 0.66, 0.59, 0.43, 0.36]}], "a_sequence_of_hops_that_repeats": [1, 2, 3, 2], "at_the_highest_saddle": "Nearest to the guest are 1 F at 1.99 Å and 2 F at 2.28 Å."}, "r2SCAN_as_relaxed_by_sites_in_the_supercell_eV": {"64": 1.1, "256": 1.06, "64, for the larger cell's form and saddle": 1.1}, "structures": {"about": "The cells are the host's r²SCAN ones. The atoms are those within 4.5 Å of the guest, in Å from it, as r²SCAN relaxed them. The saddle needn't lie beside the lowest form.", "space_group": "Pnma (62)", "conventional_cell_ang": [[6.374, 0.0, 0.0], [0.0, 6.862, 0.0], [0.0, 0.0, 4.377]], "supercell_ang": [[12.748, 0.0, -8.754], [-12.748, 0.0, -8.754], [0.0, 13.723, 8.754]], "lowest_form": ["Pt 0.00 0.00 0.00", "F -1.47 1.02 -0.80", "F 1.68 -0.78 0.75", "F 0.50 -1.61 -1.86", "Y 0.23 0.91 2.43", "Y 0.14 0.85 -2.59", "F -1.87 -0.48 1.93", "F 1.60 2.15 0.81", "F -0.52 -2.74 0.45", "F 2.41 0.79 -1.83", "F 0.34 -1.36 2.84", "F -2.85 -1.37 -0.41", "F -1.71 2.07 1.80", "F -1.70 -0.54 -2.73", "Y -3.16 0.79 0.51", "Y 1.72 -2.81 -0.28", "F 0.35 2.90 -1.57", "Y 3.34 0.78 0.29", "Y -1.53 -2.66 -1.84", "F 2.43 0.74 2.71", "F 3.58 -1.41 -0.52", "F -1.76 2.17 -2.84", "Y -1.55 -2.64 2.55", "F 1.45 -0.46 -3.88", "F -2.91 2.97 -0.40", "F 0.35 3.06 2.84", "F -0.57 4.21 0.48", "F 2.66 -2.78 1.87", "F 0.33 -4.04 -1.58", "F -0.92 0.79 4.26", "F -4.07 0.78 -1.67"], "highest_saddle": ["Pt 0.00 0.00 0.00", "F 1.74 0.00 -0.95", "F -1.67 -1.32 0.81", "F -1.67 1.32 0.81", "Y -0.22 0.00 2.54", "Y -0.07 0.00 -2.65", "F -0.35 -2.19 -1.66", "F -0.35 2.19 -1.66", "F 1.82 1.27 1.92", "F 1.82 -1.27 1.92", "F -2.36 0.00 -1.83", "Y 3.20 0.00 0.57", "Y -3.40 0.00 0.27", "F 0.57 -3.39 0.50", "F 0.57 3.39 0.50", "F -0.33 -2.21 2.85", "F -0.33 2.21 2.85", "F 1.78 -1.39 -2.84", "F 1.78 1.39 -2.84", "F 2.90 -2.18 -0.37", "F 2.90 2.18 -0.36", "F -2.40 0.00 2.83", "Y -1.62 -3.44 -0.18", "Y -1.62 3.44 -0.18", "F -3.54 -2.17 -0.48", "Y 1.58 -3.42 -1.81", "F -3.54 2.17 -0.48", "Y 1.58 3.42 -1.81", "F -1.40 -1.29 -3.86", "F -1.40 1.29 -3.86", "F 0.97 0.00 4.32", "F 4.16 0.00 -1.64"]}, "warnings_in_any_run_including_those_set_aside": {"cutoff_below_recommended": "The cutoff of 420 eV is below the recommended 500 eV.", "changed_orbitals": "An atom's p, d or f electrons moved to other orbitals or atoms between two SCF runs.", "neb_electronic_states": "The barrier may be based on energies from two different electronic states.", "neb_end_point": "The first end point is at least 0.580 eV higher than another geometry on the same side of the energy maximum, so the barrier from this end point is underestimated.", "lost_moment": "An atom or the cell lost its initial magnetic moment."}, "run_times": ["a first look at one charge, with several r²SCAN relaxations side by side, in our DFT code (65 atoms): 228 s on 16 vCPUs (AMD EPYC).", "a stretch of the search, which is many r²SCAN relaxations and elastic bands, in our DFT code, 2 runs (65 to 257 atoms): 2,642 to 4,178 s each on 16 vCPUs (AMD EPYC).", "r²SCAN single point, in our DFT code, 2 runs (65 atoms): 12 to 15 s each on 16 vCPUs (AMD EPYC).", "r²SCAN single point, at the higher cutoff and on the finer mesh, in our DFT code, 2 runs (257 atoms): 84 to 93 s each on 16 vCPUs (AMD EPYC).", "relaxations in r²SCAN and then in HSE06, in our DFT code (65 atoms): 49 s on 16 vCPUs (AMD EPYC).", "elastic bands in r²SCAN and then in HSE06, with their ends' relaxations, in our DFT code (65 atoms): 192 s on 16 vCPUs (AMD EPYC).", "HSE06 single point, in our DFT code (65 atoms): 34 s on 16 vCPUs (AMD EPYC).", "r²SCAN single points that test a closed shell against spin-polarised states, in our DFT code (257 atoms): 262 s on 16 vCPUs (AMD EPYC).", "r²SCAN and HSE06 single points that test a closed shell against spin-polarised states, in our DFT code, 2 runs (65 atoms): 135 to 138 s each on 16 vCPUs (AMD EPYC)."]}